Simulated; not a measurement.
{"formula": "CaZn2", "space_group": "P6_3/mmc", "property": "dilute substitutional solute", "of": {"solute": "Mo"}, "method": {"name": "r²SCAN supercell, relaxed in a fixed cell and corrected for its strain", "program": "dft", "known_error": "In pure non-magnetic metals, plain r²SCAN missed 22 measured heats of solution by 0.13 eV on average and up to 0.5, 32 changes of volume by 0.6 Å³ and up to 3.8, with transition metals' the worst, and 18 bindings with a vacancy by 0.07 eV and up to 0.2, and all three heats at saturation were 0.3 to 0.7 eV too high; no compound was checked."}, "notes": ["One atom of Mo took the place of one of Zn or Ca in a supercell of 48 atoms that repeats every 10.4 Å, and the atoms were relaxed in the fixed cell. Each of three unlike sites was calculated.", "An element's sites are numbered in the order in which the structure lists them.", "The remaining notes are on the crystal's structure and ground state.", "A real form can lie above another if it is made at high pressure or temperature. DFT can also misrank two forms, as r²SCAN puts rutile above anatase, and hcp Co above bcc."], "caution": "The crystal's structure or ground state is in some doubt; see the notes after the results.", "structure": {"cell": {"a": 5.534, "c": 8.808}, "sites": [["Ca", "4f", "1/3", "2/3", 0.0577], ["Zn", "2a", 0, 0, 0], ["Zn", "6h", 0.8351, 0.6702, 0.25]], "relaxed_in": "r²SCAN", "starting_structure": "a calculated one from the Materials Project"}, "values": {"replaces": "Zn", "site": ["Zn", "6h", 0.8351, 0.6702, 0.25], "heat_of_solution_from_its_element_eV": 1.61, "chemical_potential_of_the_replaced_atom_for_that_heat_from_its_element_eV": -0.34, "heat_of_solution_at_saturation_eV": 1.61, "change_of_volume_Å3_per_solute_atom": 3.8, "solute_moment_μB": 1.6}, "ground_state": {"method": "r²SCAN", "program": "dft", "energy_above_hull_meV_per_atom": 21, "magnetic_order": "none"}, "notes_on_the_results": {"notes": ["Its heat of solution on Zn2 is 1.61 eV, counted from bcc Mo (space group Im-3m). That is for the growth of the host that favours the solute most, with a chemical potential, counted from the element at 0 K, of −0.34 eV for Zn, in equilibrium with solid Ca₂Zn₃ from Alexandria. The heat would be 1.65 eV on Zn1 and 1.92 eV on Ca, in the growth that favours each. So those differences needn't be site preferences. The Mo prefers the site of Zn2 to that of Ca by 0.53 eV where the host is grown poorest in Zn, and the site of Zn2 to that of Ca by 0.20 eV where it is poorest in Ca. None of the compounds of Mo that were calculated would form first in that growth, so the heat at saturation is the same. The higher the heat at saturation, the less dissolves.", "With the Mo on Zn2, relaxing moves the nearest atoms: 6 Zn by 0.01 Å inwards on average; 6 Ca by 0.01 Å outwards on average. The Mo stays on the site, and as nearest neighbours has 6 Zn at 2.71 to 2.75 Å and 6 Ca at 3.20 to 3.23 Å. By the cell's stress and the host's bulk modulus, each atom of Mo would swell the crystal by 3.8 Å³, or 20% of a mean atom's volume. The Mo has a moment of 1.56 μB. A real solute's may fluctuate or be screened, which this calculation can't show, and its size and heat depend on it. The cell has a net moment of 2.19 μB, along the solute's.", "On Zn1 the Mo would change the volume by +5.6 Å³, has a moment of 1.35 μB, and has 6 Zn at 2.70 Å and 6 Ca at 3.23 Å. On Ca it would change the volume by −18.8 Å³, has a moment of 2.52 μB, and has 12 Zn at 3.07 to 3.18 Å and 4 Ca at 3.25 Å.", "No site between the atoms was calculated. Each cell was relaxed again after the Mo had been pushed 0.3 Å off its place, so that no symmetry could hold it. That gained no more than 0.02 eV. A lower form may still have been missed. Zero-point motion and the entropy of vibrations are left out.", "The remaining notes are on the crystal's structure and ground state.", "The crystal lies 21 meV per atom above another structure of this formula, one from the Materials Project in space group Imma."]}, "run_times": {"this_property": ["Choice of a supercell: 3 s on 16 vCPUs (AMD EPYC).", "r²SCAN single point, 3 runs (12 atoms, 756 k-points): 38 to 68 s each on 4 vCPUs, summing to 2.9 min.", "r²SCAN single point, 6 runs (48 atoms, spin-polarised): from 34 s (16 k-points) to 10 min (189 k-points) on 16 vCPUs, summing to 20 min.", "r²SCAN relaxation in a fixed cell, 12 runs (48 atoms, 16 k-points): from 15 s (5 steps) to 4.0 min (spin-polarised, 5 steps) on 16 vCPUs, summing to 16 min.", "Together these used 9.9 vCPU-hours.", "Its runs, timed or not, include those on the perfect crystal, but not any shared ones behind its elements' energies and its competing phases."]}}